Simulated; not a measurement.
{"material": "P-3m1 Ta₂C(10-10) on Cmcm TaB(010)", "family": "joints between two conductors", "design": {"substrate": "TaB", "film": "Ta2C", "fit": 1}, "method": "One abrupt interface between two stoichiometric slabs in vacuum, at 0 K, with the film strained to the substrate. Indices are on the axes of each space group's standard setting. Each crystal was relaxed beforehand in r²SCAN+rVV10 in VASP. The learned potential PET-MAD ranked its faces and endings, and with D3 chose the arrangement, and but for magnetic metals and some other magnets set the film's thinning and inner displacements and each slab's far face, which DFT holds as they are. r²SCAN+rVV10 in our DFT code (PAW, 480 eV, dipole correction) relaxed up to 6 Å on each side of the interface, and the same atoms of each slab alone, for up to three pairs of endings. The values are those of the pair whose joined cell has the lowest energy in that DFT, once their unlike far faces are allowed for. The joined cells have the same atoms, and what one far face costs more than another is taken from single points of the same method, on slabs as wide as one repeat of the ending, which have those far faces, as the potential relaxed them, under the same top. A pair whose interface has other shares of the elements can't be compared in that way. It is placed by its work of separation less the cost of its two cuts, which is the potential's with the bare slabs' gain in DFT taken off, against a pair that differs from it in nothing else, and where two do, against the one that puts it further forward.", "check_against_measurements": {"summary": "The works were compared with published values for 30 pairs. The 6 pairs of solid elements, whose values rest on estimated surface energies, were 0.27 J/m² off (root mean square), but the 24 of a metal on a carbide, nitride or boride, mostly measured as liquid drops and then raised by 28% (the median by which the solid metals' calculated surface energies exceed their liquids' measured surface tensions), were 1.3 J/m² too high on average, and their differences hardly beat predicting none (1.15 against 1.26 J/m²). The work functions of 41 faces, nearly all of elements, were 0.31 eV off, and 0.11 eV too low on average. Works between other compounds, and the distance, are unchecked. About a fifth of the library was added after this comparison: most of its magnets, ordered alloys and semimetals, every crystal of over 24 atoms, and those with Pr, Nd or a noble gas.", "properties": {"work of separation": {"bar": "missed, with an error in a change of 1.18 J/m², against a bar of 0.45 and 1.44 for predicting no change", "least_change_taken_as_resolved": "1.45 J/m²"}, "contact potential": {"bar": "missed, with an error in a change of 0.41 eV, against a bar of 0.30 and 0.82 for predicting no change", "least_change_taken_as_resolved": "0.45 eV"}}}, "warnings": ["Nothing tests how far the two crystals would react in time, or whether this interface could be grown. Other faces, endings or oxygen contents can give very different values."], "caution": "Some of these results are doubtful; see the notes after them.", "substrate": {"formula": "TaB", "space_group": "Cmcm", "lattice_lengths_A": [3.273, 8.664, 3.15], "face": "(010)", "cells_in_the_ending": 1, "outer_planes_before_relaxing": "B, Ta at 0.7 Å, Ta at 2.5 Å", "on_the_relaxed_bare_face": "each element's outermost atom lies at a depth of 0.0 Å for B and 0.4 Å for Ta", "bare_work_function_eV": 4.93}, "film": {"formula": "Ta2C", "space_group": "P-3m1", "lattice_lengths_A": [3.103, 3.103, 4.935], "face": "(10-10)", "cells_in_the_ending": 1, "outer_planes_before_relaxing": "Ta, Ta at 0.9 Å, C at 1.8 Å, Ta at 2.7 Å", "on_the_relaxed_bare_face": "each element's outermost atom lies at a depth of 0.0 Å for Ta and 1.7 Å for C", "note": "The lattice lengths are the unstrained crystal's, and the bare levels the strained film's.", "bare_work_function_eV": 4.31}, "fit": "2 cells of Ta₂C(10-10) on 3 of TaB(010), with [1-210] along [001], in 30.9 Å² and 66 atoms; the film is strained by +1.5% and −0.5% in the plane and −0.4% along its normal", "values": {"work_of_separation_J_per_m2": 5.68, "shortest_distance_across_A": 2.11, "contact_potential_eV": -0.62}, "standard_errors": {}, "definitions": {"work_of_separation_J_per_m2": "The energy to part the interface into two relaxed slabs, with the film still strained.", "shortest_distance_across_A": "The shortest distance between an atom of the substrate and one of the film.", "contact_potential_eV": "The film's work function less the substrate's, on the bare faces that join."}, "search": ["the learned potential PET-MAD, with D3's dispersion, relaxed 48 placings of 6 pairs of endings, and has a work of separation of 6.30 J/m² for this one", "TaB ends, before relaxing and in one cell of its face, in B, Ta at 0.7 Å, Ta at 2.5 Å", "Ta₂C ends, before relaxing and in one cell of its face, in Ta, Ta at 0.9 Å, C at 1.8 Å, Ta at 2.7 Å"], "other_endings": ["in the same DFT with Ta₂C ending in C, Ta at 0.9 Å, Ta at 1.8 Å, C at 2.7 Å, which ranks 0.18 J/m² behind: contact potential +0.46 eV and work of separation 5.52 J/m², with a bare work function of 5.39 eV for Ta₂C and C–B nearest across (its joined cell's furthest atom, of C, moved 0.65 Å)", "in the same DFT with TaB ending in Ta, B at 0.7 Å, B at 1.8 Å, Ta at 2.5 Å, which ranks 0.38 J/m² behind: contact potential −0.08 eV and work of separation 6.01 J/m², with a bare work function of 4.39 eV for TaB and Ta–B nearest across (its joined cell's furthest atom, of Ta, moved 0.37 Å)"], "bonding": "shortest distance across 2.11 Å (Ta–B, the film's atom first); contacts within 1.17 times their covalent radii and 0.7 Å of both atoms' shortest: Ta–B 22.6 per nm² at 2.11–2.54 Å, Ta–Ta 12.9 per nm² at 2.80–2.88 Å", "structure": {"cell_A": [[3.15, 0.0, 0.0], [0.0, 9.819, 0.0], [0.0, 0.0, 38.4]], "symbols": "B Ta Ta B B Ta Ta B B Ta Ta B B Ta Ta B B Ta Ta B B Ta Ta B B Ta Ta B B Ta Ta B B Ta Ta B C Ta Ta C Ta Ta C Ta Ta C Ta Ta C Ta Ta C Ta Ta C Ta Ta C Ta Ta C Ta Ta C Ta Ta", "substrate_atoms": 36, "positions_from_the_learned_potential_A": [[0.79, 9.82, 6.55], [2.37, 1.64, 6.93], [0.79, 9.82, 8.83], [2.36, 1.64, 9.51], [0.79, 1.64, 10.59], [2.36, 3.27, 11.31], [0.79, 1.64, 13.09], [2.36, 3.31, 13.83], [0.79, 9.8, 14.89], [2.36, 1.64, 15.48], [0.79, 0.06, 17.45], [2.36, 1.63, 17.61], [0.79, 3.27, 6.55], [2.37, 4.91, 6.93], [0.79, 3.27, 8.83], [2.36, 4.91, 9.51], [0.79, 4.91, 10.59], [2.36, 6.55, 11.31], [0.79, 4.93, 13.14], [2.36, 6.54, 13.91], [0.79, 3.3, 14.9], [2.36, 4.91, 15.69], [0.79, 3.2, 17.49], [2.37, 4.84, 18.25], [0.79, 6.54, 6.55], [2.37, 8.18, 6.93], [0.79, 6.54, 8.83], [2.36, 8.18, 9.51], [0.79, 8.18, 10.59], [2.36, 9.82, 11.31], [0.79, 8.16, 13.13], [2.36, 9.78, 13.82], [0.79, 6.54, 14.96], [2.36, 8.18, 15.68], [0.79, 6.56, 17.63], [2.36, 8.25, 18.25], [2.37, 8.34, 31.85], [0.79, 4.48, 31.14], [2.37, 7.01, 30.28], [0.79, 8.21, 29.36], [2.37, 4.54, 28.41], [0.79, 6.94, 27.57], [2.37, 8.18, 26.66], [0.79, 4.53, 25.77], [2.37, 6.93, 24.88], [0.79, 8.19, 24.01], [2.37, 4.44, 22.97], [0.79, 6.82, 22.34], [2.37, 8.04, 21.45], [0.79, 4.21, 20.17], [2.37, 6.53, 19.97], [2.37, 3.43, 31.85], [0.79, 9.39, 31.14], [2.37, 2.1, 30.28], [0.79, 3.3, 29.36], [2.37, 9.45, 28.41], [0.79, 2.03, 27.57], [2.37, 3.27, 26.66], [0.79, 9.44, 25.77], [2.37, 2.02, 24.88], [0.79, 3.26, 23.97], [2.37, 9.4, 23.03], [0.79, 1.92, 22.25], [2.37, 3.1, 21.26], [0.79, 8.9, 20.16], [2.37, 1.55, 19.75]], "relaxed_positions_A": [[0.79, 9.82, 6.55], [2.37, 1.64, 6.93], [0.79, 9.82, 8.83], [2.36, 1.64, 9.51], [0.79, 1.64, 10.59], [2.36, 3.27, 11.31], [0.79, 1.64, 13.08], [2.36, 3.31, 13.83], [0.79, 9.8, 14.9], [2.36, 1.64, 15.5], [0.79, 0.05, 17.47], [2.36, 1.62, 17.65], [0.79, 3.27, 6.55], [2.37, 4.91, 6.93], [0.79, 3.27, 8.83], [2.36, 4.91, 9.51], [0.79, 4.91, 10.59], [2.36, 6.55, 11.31], [0.79, 4.94, 13.13], [2.36, 6.54, 13.92], [0.79, 3.3, 14.91], [2.36, 4.91, 15.72], [0.79, 3.2, 17.5], [2.36, 4.83, 18.32], [0.79, 6.54, 6.55], [2.37, 8.18, 6.93], [0.79, 6.54, 8.83], [2.36, 8.18, 9.51], [0.79, 8.18, 10.59], [2.36, 9.82, 11.31], [0.79, 8.16, 13.13], [2.36, 9.78, 13.83], [0.79, 6.54, 14.97], [2.36, 8.18, 15.72], [0.79, 6.56, 17.68], [2.36, 8.26, 18.35], [2.36, 8.34, 31.9], [0.79, 4.48, 31.19], [2.36, 7.0, 30.34], [0.79, 8.2, 29.41], [2.36, 4.54, 28.46], [0.79, 6.94, 27.62], [2.36, 8.18, 26.72], [0.79, 4.53, 25.83], [2.36, 6.93, 24.93], [0.79, 8.21, 24.07], [2.36, 4.45, 23.01], [0.79, 6.84, 22.39], [2.36, 8.04, 21.47], [0.79, 4.19, 20.21], [2.36, 6.51, 19.99], [2.36, 3.43, 31.9], [0.79, 9.39, 31.19], [2.36, 2.1, 30.34], [0.79, 3.3, 29.41], [2.36, 9.44, 28.46], [0.79, 2.03, 27.62], [2.36, 3.27, 26.72], [0.79, 9.43, 25.83], [2.36, 2.02, 24.93], [0.79, 3.27, 24.03], [2.36, 9.39, 23.06], [0.79, 1.94, 22.3], [2.36, 3.09, 21.32], [0.79, 8.91, 20.19], [2.36, 1.55, 19.76]], "largest_force_eV_per_A": 0.037}, "notes_on_the_results": {"warnings": ["The pairs of endings don't all have the same shares of the elements at their interfaces. Between those that differ, the true order depends on the elements' chemical potentials, which the ranking leaves out.", "The comparison with measurements ranked the pairs of endings by their works of separation less the learned potential's costs of cutting their faces, and wasn't repeated with this ranking."]}, "run_times": ["structure search with the learned potential PET-MAD and D3 (66 atoms): 122 s on 16 vCPUs (AMD EPYC).", "r²SCAN+rVV10 relaxation of a slab in our DFT code, 7 runs (30 to 66 atoms): 46 to 130 s each on 16 vCPUs (AMD EPYC, Intel Xeon).", "r²SCAN+rVV10 single point of a slab in our DFT code, 7 runs (30 to 66 atoms): 29 to 202 s each on 16 vCPUs (AMD EPYC, Intel Xeon).", "r²SCAN+rVV10 single points of two or three slabs that differ in their far faces, for the ranking, in our DFT code (12 to 16 atoms): 34 s on 16 vCPUs (Intel Xeon)."]}